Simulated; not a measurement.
{"formula": "In8SbAs7", "space_group": "F-43m", "property": "electric field gradients and quadrupole couplings", "method": {"name": "r²SCAN+rVV10", "program": "dft", "known_error": "In our tests on 74 crystals, 83 quadrupole couplings of various elements lay typically 10% from the measured ones, and within 25% four times in five, though small ones can be far off."}, "notes": ["The gradients are for atoms at rest. Vzz is the tensor's principal value of largest size. A coupling is the size of eQVzz/h, for the isotope's tabulated quadrupole moment Q (Stone, IAEA, INDC(NDS)-0833, 2021). A site's number counts its element's sites in the structure's order.", "Spin–orbit coupling is left out, which can move the gradients at and beside In and Sb. In our tests it moved some heavy elements' by next to nothing, and Bi's in Bi₂Se₃ by over half."], "caution": "Some of these results are doubtful; see the notes after them.", "values": {"sites": {"In1": {"Vzz_1e21_V_per_m2": -0.56, "asymmetry": 0.0, "isotope": "115In", "quadrupole_coupling_size_MHz": 10.4, "highest_NQR_line_MHz": 1.73}, "In2": {"Vzz_1e21_V_per_m2": -0.21, "asymmetry": 0.0, "isotope": "115In", "quadrupole_coupling_size_MHz": 4.01, "highest_NQR_line_MHz": 0.668}, "Sb": {"Vzz_1e21_V_per_m2": 0.0}, "As1": {"Vzz_1e21_V_per_m2": 0.0}, "As2": {"Vzz_1e21_V_per_m2": -2.47, "asymmetry": 0.29, "Vzz_axis": "along ⟨110⟩", "isotope": "75As", "quadrupole_coupling_size_MHz": 18.6, "highest_NQR_line_MHz": 9.42}}}, "structure": {"cell": {"a": 12.278}, "sites": [["In", "16e", 0.1295, 0.1295, 0.1295], ["In", "16e", 0.6247, 0.6247, 0.6247], ["Sb", "4a", 0, 0, 0], ["As", "4b", 0.5, 0.5, 0.5], ["As", "24g", 0.5005, 0.25, 0.25]], "relaxed_in": "r²SCAN+rVV10", "starting_structure": "an ordered model of a disordered alloy, made by putting other elements into a structure from the Materials Project or the Crystallography Open Database and relaxing it with the learned potential PET-OMat"}, "ground_state": {"method": "r²SCAN+rVV10", "program": "dft", "energy_above_hull_meV_per_atom": 12, "magnetic_order": "none"}, "notes_on_the_results": {"notes": ["By Löwdin's projections, As2's p orbital along the axis of Vzz holds 1.26 electrons, and the two across it 1.24 each on average. These counts move charge from anions to cations, so they compare only between sites with like neighbours, and to about 0.03 electron. In our tests an imbalance of under 0.2 electron followed the gradient poorly.", "At In1 and In2, a coarser mesh of k-points may change the gradient by up to a quarter, or by 0.04 × 10²¹ V/m² where it is small.", "The remaining notes are on the crystal's structure and ground state.", "The ground state's bands, in r²SCAN+rVV10, touch or overlap only slightly, and that functional can close a real gap."]}, "run_times": {"this_property": ["r²SCAN+rVV10 single point with electric field gradients (16 atoms, 432 k-points): 13 s on 16 vCPUs (AMD EPYC).", "r²SCAN+rVV10 single point with electric field gradients (16 atoms, 6×6×6 k-mesh): 21 s on 4 vCPUs (AMD EPYC).", "r²SCAN+rVV10 single point (16 atoms, 8×8×8 k-mesh): 22 s on 16 vCPUs (AMD EPYC).", "Together these used 11 vCPU-minutes."]}}